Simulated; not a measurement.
{"formula": "Lu2(CN2)3", "space_group": "R-3c", "property": "core-level binding energy in X-ray photoemission", "of": {"line": "Lu 4d5/2"}, "method": {"name": "HSE06 without the valence electrons' spin–orbit coupling, with a core electron taken out of one atom in a supercell of 88 atoms, and the valence electrons relaxed (ΔSCF)", "program": "dft", "known_error": "In our tests without moments, this calculation in HSE06 put 15 measured lines of elements past Ti too low by 0.4 to 2.8 eV, so only differences between one element's crystals should be set against measurements."}, "notes": ["The hole leaves the supercell charged. The DFT code adds 0.53 eV for its periodic images, with the electrons' permittivity of 2.9 to 5.1 that it gives in r²SCAN.", "Counted from the valence band's top, an energy tells as much of that top as of the atom's charge, and a spectrum that is counted from the Fermi level would lie higher.", "The energies are the calculation's own, with no measured line to set their scale. In the supercell, the DFT code's search for a lower state of the electrons was off. Satellites, vibrations and surfaces are left out.", "The remaining notes are on the crystal's structure and ground state.", "The gap in r²SCAN is typically 20 to 30% too narrow, by our tests."], "values": {"binding_energy_from_the_valence_band_top_eV": 188.97, "counted_from": "the valence band's top"}, "structure": {"cell": {"a": 6.269, "c": 29.46}, "sites": [["Lu", "12c", 0, 0, 0.1641], ["C", "18e", 0.2965, 0, 0.25], ["N", "36f", 0.0042, 0.4099, 0.9559]], "relaxed_in": "r²SCAN", "starting_structure": "a measured one from the Crystallography Open Database"}, "ground_state": {"method": "r²SCAN", "program": "dft", "energy_above_hull_meV_per_atom": 0, "magnetic_order": "none"}, "notes_on_the_results": {"notes": ["The same calculation in plain r²SCAN gives 190.14 eV. Part of that difference is the core's own, and alike in all of the element's crystals."]}, "run_times": {"this_property": ["HSE06 single point (22 atoms, 16 k-points): 15 s on 16 vCPUs (Intel Xeon).", "r²SCAN DFPT permittivity and Born charges with their ground state (22 atoms, 32 k-points, further k-points of its own for the field's response): 23 s on 16 vCPUs (AMD EPYC).", "pydefect, image-charge correction: 2 s on 4 vCPUs (Intel Xeon).", "HSE06 ΔSCF core-level binding energy from a ground state and a spin-polarised core-hole run (88 atoms, 4 k-points): 15 min on 32 vCPUs (Intel Xeon).", "r²SCAN single point (22 atoms, 16 k-points): 7 s on 4 vCPUs (Intel Xeon).", "r²SCAN ΔSCF core-level binding energy from a ground state and a spin-polarised core-hole run (88 atoms, 4 k-points): 2.8 min on 16 vCPUs (Intel Xeon).", "Together these used 8.7 vCPU-hours."]}}